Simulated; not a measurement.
{"formula": "La4GaSnO", "space_group": "Cmcm", "property": "optical response and colour of a metal", "method": {"name": "r²SCAN", "program": "dft", "known_error": "In our tests on 21 metals, its reflectance near 633 nm missed the measured one by 4 percentage points in the median, but by 19 to 28 in copper, TiN and AuAl₂, and in an earlier test by 38 in VN."}, "notes": ["The spectrum is that of independent particles, without local fields or spin–orbit coupling. The free electrons' damping isn't calculated, but taken as 0.1 eV. The transitions between bands are smeared by 0.1 eV, and their lifetimes, which would smooth peaks and dips, are left out.", "A reflectance is a flat surface's at normal incidence, and the colour is that of its mirror reflection in daylight. They and ε are means over polarisations. The film is free-standing and has that mean ε, and the sunlight is AM1.5G. The sphere is far smaller than the wavelength, and a value for a range is a mean over photon energy.", "r²SCAN misplaces the f levels of La, so the transitions from or to them are unreliable.", "The lowest plasmon is taken as the first energy at which ε₁ rises through zero with an ε₂ under 2, or under 5 if that zero is sharp. The strongest peak of energy loss can lie far higher. Over 8 eV ε₁ often grazes zero, so the plasmon can be many eV wide, and another zero could have counted. Its energy hasn't been tested against measurement."], "values": {"unscreened_plasma_energy_of_free_electrons_eV": 2.05, "least_unscreened_plasma_energy_over_polarisations_eV": 1.88, "polarisation_of_plasmon_and_onset": "along c", "lowest_plasmon_eV": 8.44, "interband_onset_eV": null, "reflectance_percent": {"450 nm": 48, "550 nm": 47, "633 nm": 49, "650 nm": 49}, "permittivity_at_633_nm": {"ε1": 0.55, "ε2": 16}, "interband_ε2": {"0.5 eV": 25, "0.75 eV": 31, "1 eV": 29, "1.25 eV": 25, "1.5 eV": 19, "2 eV": 16, "3 eV": 9.2, "5 eV": 6.4}, "colour_CIELAB": {"L*": 75, "a*": 2, "b*": 0, "C*": 2}, "sunlight_absorbed_by_an_opaque_piece_percent": 49, "daylight_through_a_10_nm_film_percent": 31, "width_of_hyperbolic_range_eV": 0.0, "absorption_of_a_small_sphere_in_water_um2_per_um3": {"400 to 700 nm": 20, "700 to 1350 nm": 6.4}, "mean_interband_ε2_from_800_to_2500_nm": 26}, "structure": {"cell": {"a": 6.825, "b": 17.417, "c": 6.839}, "sites": [["La", "4c", 0, 0.0565, 0.25], ["La", "4c", 0, 0.4209, 0.25], ["La", "8d", 0.25, 0.25, 0], ["Ga", "4c", 0, 0.8806, 0.25], ["Sn", "4c", 0, 0.6102, 0.25], ["O", "4c", 0, 0.2739, 0.25]], "relaxed_in": "r²SCAN", "starting_structure": "a calculated one from the Alexandria database"}, "ground_state": {"method": "r²SCAN", "program": "dft", "energy_above_hull_meV_per_atom": 52, "magnetic_order": "none"}, "notes_on_the_results": {"notes": ["The free electrons' plasma energy is 2.05 eV (2.0 along a, 1.9 along b and 2.2 along c). The plasmon is given for light polarised along c, where the crystal conducts best. That polarisation's ε₁ first rises through zero at 0.49 eV, but with an ε₂ of 29 that is too damped to count as a plasmon. The lowest zero that is sharp, or has little loss, is the plasmon at 8.44 eV.", "Up to 8 eV, the mean ε₂ of the transitions between bands has a local peak of 7.6 at 5.3 eV. For light polarised along c, the ε₂ of the transitions between bands is already over 1 at 0.3 eV, the lowest energy that is looked at, so no onset is given. A clear window, in which it stays under 1 just above the plasmon, is looked for only where the plasmon lies under 5 eV.", "At 633 nm, by axis, ε is −0.14 + 14i along a, 1.1 + 18i along b and 0.64 + 16i along c. Depending on the polarisation, it reflects 48% along a, 51% along b and 49% along c, a contrast of 3 points.", "The absorption of a small sphere of it in water has no strong, clear peak between 0.5 and 5 eV, but rises to 56 μm² per μm³ by 5 eV. The sphere's plasmon needs ε₁ near −3.5 and a small ε₂.", "From 4.21 eV to 5.00 eV, ε₁ is negative for one polarisation and positive for another, and that is the widest of several such stretches. But to count as hyperbolic it has to be larger in size than ε₂ in both, and no such range is 0.05 eV wide. Within that stretch it comes nearest at 4.60 eV, where ε is −0.15 + 7.0i along a, 2.3 + 4.5i along b and −1.2 + 6.3i along c."]}, "run_times": {"this_property": ["r²SCAN single point with independent-particle optics (14 atoms, 160 k-points, 80-point k-mesh for the optics, 285 bands, k·p interpolation between the k-points): 5.7 min on 4 vCPUs (Intel Xeon)."]}}